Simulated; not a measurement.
{"formula": "BiSc3(BO3)4", "space_group": "R32", "property": "electronic permittivity and Born charges", "method": {"name": "HSE06 perturbation theory, with the ions held, on the structure from r²SCAN", "program": "dft", "known_error": "In our tests of HSE06 on 19 crystals without moments, the electronic permittivity was typically 2% from the measured one, and at worst 35% too low."}, "notes": ["The indices and the reflectance, at normal incidence, hold well below the gap and above the vibrations, and the polarisability is by Clausius and Mossotti's relation. A single permittivity is a mean over directions, and the single index and the reflectance follow from the mean electronic permittivity. The principal indices are listed lowest first, and the birefringence is their spread.", "Tensors have x along a and y in the plane of a and b, and a Born tensor is that of the atom at its site's listed position, with a row for each direction of the field. An element's sites are numbered in the structure's order.", "The values leave out spin–orbit coupling.", "The remaining notes are on the crystal's structure and ground state.", "With spin–orbit coupling a gap in r²SCAN is usually too narrow, so it needn't be nearer the real one than the gap without."], "caution": "Some of these results are doubtful; see the notes after them.", "values": {"electronic_permittivity": 3.61, "refractive_index": 1.9, "principal_refractive_indices": [1.841, 1.928, 1.928], "birefringence": 0.087, "reflectance_below_the_gap": 0.096, "electronic_polarisability_Å3_per_formula_unit": 24.4, "electronic_permittivity_tensor": [[3.72, 0, 0], [0, 3.72, 0], [0, 0, 3.39]], "born_charges_e": [{"site": "Bi", "mean": 4.54, "tensor": [[4.43, 0, 0], [0, 4.43, 0], [0, 0, 4.75]]}, {"site": "Sc", "mean": 3.93, "tensor": [[3.71, 0, 0], [0, 3.91, 0.3], [0, 0.18, 4.18]]}, {"site": "B1", "mean": 2.47, "tensor": [[3.29, 0, 0], [0, 3.29, 0], [0, 0, 0.82]]}, {"site": "B2", "mean": 2.35, "tensor": [[2.72, 0, 0], [0, 3.55, 0.22], [0, -0.23, 0.76]]}, {"site": "O1", "mean": -2.09, "tensor": [[-2.86, 0, 0], [0, -1.77, -0.28], [0, -0.33, -1.62]]}, {"site": "O2", "mean": -2.1, "tensor": [[-3.08, 0, 0], [0, -1.57, -0.5], [0, -0.46, -1.66]]}, {"site": "O3", "mean": -2.21, "tensor": [[-2.9, 0.1, -0.22], [0.15, -1.98, -0.82], [0.03, -0.87, -1.76]]}]}, "structure": {"cell": {"a": 9.813, "c": 7.91}, "sites": [["Bi", "3a", 0, 0, 0], ["Sc", "9d", 0.5478, 0, 0], ["B", "3b", 0, 0, 0.5], ["B", "9e", 0.4525, 0, 0.5], ["O", "9e", 0.5921, 0, 0.5], ["O", "9e", 0.8597, 0, 0.5], ["O", "18f", 0.019, 0.2108, 0.179]], "relaxed_in": "r²SCAN", "starting_structure": "a calculated one from the Alexandria database"}, "ground_state": {"method": "r²SCAN", "program": "dft", "energy_above_hull_meV_per_atom": 0, "magnetic_order": "none"}, "notes_on_the_results": {"notes": ["The structure's stability wasn't tested in HSE06. In r²SCAN a vibration at Γ is imaginary, at 63i cm⁻¹.", "The remaining notes are on the crystal's structure and ground state.", "Without spin–orbit coupling, a wide gap in r²SCAN of an oxide of Bi is typically within about 10% of the measured edge of absorption."]}, "run_times": {"this_property": ["HSE06 single point (20 atoms, 3×3×3 k-mesh): 15 s on 16 vCPUs (AMD EPYC).", "HSE06 DFPT permittivity and Born charges with their ground state (20 atoms, 3×3×3 k-mesh, further k-points of its own for the field's response): 58 s on 16 vCPUs (AMD EPYC).", "Together these used 19 vCPU-minutes."]}}